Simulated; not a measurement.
{"formula": "Na3Sc3NpSe8", "space_group": "R-3m", "property": "relaxed structure and formation energy", "method": {"name": "r²SCAN+rVV10", "program": "dft", "known_error": "On compounds of Pa to Cm in our tests, with or without rVV10, it missed over 50 measured formation enthalpies by 0.07 to 0.08 eV per atom and 147 volumes by 2.2% on average."}, "notes": ["A learned potential took the relaxation's first steps, and DFT finished it. No distortion of lower symmetry was looked for, except any that an order of spins or orbitals brings, so the crystal may be unstable against one.", "The values with spin–orbit coupling rest on a further run, with no atom moved and the spins started along c. All the others leave it out. With Pa to Cm we haven't tested the coupling's effect on the formation energy against measurement, and it can differ much between functionals and between programs.", "The hull is built from a list of measured and predicted phases of these elements, in the same method. Most of those were relaxed by a learned potential and then loosely by DFT, which in a few left the potential's cell as it was.", "In our tests the cohesive energies of 22 transition metals missed by 0.4 eV per atom on average, and a compound carries its elements' errors in proportion.", "In our tests the cohesive energies of Th to Cm missed by up to 1 eV per atom.", "A label such as Se1 counts that element's sites, in the structure's order.", "The formation energy is relative to bcc Na, hcp Sc (ferromagnetic in r²SCAN+rVV10, unlike the real metal; the moments lower that metal by about 40 meV per Sc atom), α-Np and trigonal Se.", "Our list of phases has no other structure of this formula, so none was compared.", "A partly filled 5f shell has several states in r²SCAN, and a calculation can end in one that is up to 0.1 eV per atom above the lowest, with another gap and another ranking of the magnetic orders.", "The moments on neptunium are the spins alone, without the orbital moment, which opposes the spin and is usually as large or larger. The real moments on neptunium, and their order, may be quite different, or they may vanish.", "Neptunium has no stable isotope, so this crystal is radioactive.", "With spin–orbit coupling a gap in r²SCAN+rVV10 is usually too narrow, so it needn't be nearer the real one than the gap without.", "r²SCAN+rVV10 can choose the wrong magnetic order, or give one to a crystal that really has none."], "caution": "Some of these results are doubtful; see the notes after them.", "values": {"formation_energy_eV_per_atom": -1.78, "energy_above_hull_meV_per_atom": 26, "cohesive_energy_eV_per_atom": 4.62, "band_gap_eV": 1.4, "gap_is_direct": false, "least_direct_gap_eV": 1.5, "density_g_per_cm3": 4.84, "volume_Å3_per_atom": 24.55, "magnetic_order": "antiferromagnetic", "kind_of_order_is_decided_in_this_method": true, "net_moment_μB_per_formula_unit": 0.0, "formation_energy_with_spin_orbit_eV_per_atom": -1.778, "band_gap_with_spin_orbit_eV": 1.19, "dimensions_of_bonding": 3, "is_polar": false, "nearest_neighbours_Å": {"Sc–Se": 2.72, "Np–Se": 2.81, "Na–Se": 2.97}, "neighbours": {"Na": "6 Se (2 at 2.97 and 4 at 2.98 Å) [NaSe₆ octahedron, angles 83 to 97°]", "Sc": "6 Se (4 at 2.72 and 2 at 2.73 Å) [ScSe₆ octahedron]", "Np": "6 Se at 2.81 Å [NpSe₆ octahedron]", "Se1": "3 Sc at 2.73 Å and 3 Na at 2.97 Å", "Se2": "2 Sc at 2.72 Å, 1 Np at 2.81 Å and 2 Na at 2.98 Å"}, "shortest_distances_of_other_pairs_Å": {"Na–Na": 3.94, "Sc–Sc": 3.94, "Sc–Np": 3.94}, "lowest_mixture_of_other_formulas": [{"formula": "NaScSe2", "space_group": "R-3m", "share_of_atoms": 0.8, "formation_energy_eV_per_atom": -1.847, "structure_is_by_analogy": true}, {"formula": "NpSe2", "space_group": "Pbcm", "share_of_atoms": 0.2, "formation_energy_eV_per_atom": -1.643, "structure_is_by_analogy": true}], "energy_above_that_mixture_meV_per_atom": 26}, "structure": {"cell": {"a": 7.886, "c": 20.506}, "sites": [["Na", "9d", 0.5, 0, 0.5], ["Sc", "9e", 0.5, 0, 0], ["Np", "3a", 0, 0, 0], ["Se", "6c", 0, 0, 0.2596], ["Se", "18h", 0.1608, 0.8392, 0.5916]], "relaxed_in": "r²SCAN+rVV10", "before_relaxation": {"source": "a calculated one from the Alexandria database", "space_group": "R-3m", "cell": {"a": 7.929, "c": 21.014}, "sites": [["Na", "9d", 0.5, 0, 0.5], ["Sc", "9e", 0.5, 0, 0], ["Np", "3a", 0, 0, 0], ["Se", "6c", 0, 0, 0.2605], ["Se", "18h", 0.1615, 0.8385, 0.5933]]}}, "notes_on_the_results": {"notes": ["Through its 6 Se, Na shares edges with 4 Na, 4 Sc and 2 Np, and corners with 6 Sc. Through its 6 Se, Sc shares edges with 4 Na, 4 Sc and 2 Np, and corners with 6 Na. Through its 6 Se, Np shares edges with 6 Na and 6 Sc.", "Its gap is called direct or indirect in the zone of the magnetic cell, which is twice as large as the crystal's primitive cell and folds its bands. r²SCAN puts the filled 5f levels of neptunium too high and the empty ones too low, so the real gap may be much wider than r²SCAN's.", "Its band edges weren't searched for again with spin–orbit coupling, so its gap with that may be too wide."]}, "run_times": {"relaxation_and_ground_state": ["The learned potential PET-OMat, first guess at the structure, which DFT may not use (15 atoms): 7 s on 4 vCPUs (Intel Xeon).", "r²SCAN+rVV10 single point, 2 runs (15 atoms, spin-polarised): 89 s (4×4×4 k-mesh, light settings) and 1.8 min (3×3×3 k-mesh) on 4 vCPUs (Intel Xeon).", "r²SCAN+rVV10 single point, 10 runs (spin-polarised): from 37 s (15 atoms, 128 k-points, light settings) to 4.6 min (15 atoms, 4×4×4 k-mesh, light settings) on 16 vCPUs, summing to 20 min.", "r²SCAN+rVV10 relaxation, 5 runs (spin-polarised): from 59 s (15 atoms, 3×3×3 k-mesh, 6 steps) to 6.2 min (30 atoms, 15 k-points, 5 steps) on 16 vCPUs, summing to 16 min.", "r²SCAN+rVV10 relaxation (15 atoms, 120 k-points, spin-polarised, 7 steps): 15 min on 32 vCPUs (Intel Xeon).", "r²SCAN+rVV10 relaxation, with its SCF unconverged (15 atoms, 120 k-points, spin-polarised): 4.8 min on 16 vCPUs (Intel Xeon).", "r²SCAN+rVV10 single point with band energies, 4 runs (30 atoms, spin-polarised): from 4.8 min (64 k-points, bands at 42 k-points) to 5.9 min (64 k-points, bands at 50 k-points) on 16 vCPUs (Intel Xeon), summing to 21 min.", "r²SCAN+rVV10+SOC single point with band energies (30 atoms, 15 k-points, bands at 10 k-points): 14 min on 16 vCPUs (Intel Xeon).", "Together these used 29 vCPU-hours."]}}